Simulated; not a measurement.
{"formula": "MoTe2", "space_group": "P-6m2", "property": "infrared spectrum", "method": {"name": "r²SCAN+rVV10, from the harmonic vibrations at Γ and the Born charges, with the response to a field in r²SCAN", "program": "dft", "known_error": "In our tests of r²SCAN on 200 measured infrared and Raman lines of 41 crystals, half of the frequencies were within 1.6% and nine in ten within 7%, soft ones worst, but no intensity was compared with a measurement."}, "notes": ["Only a few kinds of bond are examined in naming a mode's motion, so it may also stretch others.", "The lines are at their harmonic, transverse frequencies. Stability away from Γ wasn't calculated. Intensities are areas, averaged over directions and for a mole of the formula as it's written. A relative one has the largest as 100, and is null where symmetry forbids the line. Brackets give the direction of the field that is absorbed. Only the main shares of the kinetic energy are given.", "The values leave out spin–orbit coupling.", "The remaining notes are on the crystal's structure and ground state.", "Without spin–orbit coupling, a narrow gap in r²SCAN+rVV10 of a compound of Sb, Te, Hg or Tl can be too wide as well as too narrow.", "With spin–orbit coupling a gap in r²SCAN+rVV10 is usually too narrow, so it needn't be nearer the real one than the gap without."], "caution": "Some of these results are doubtful; see the notes after them.", "values": {"infrared_active_lines": 2, "strongest_line_cm-1": 239, "its_intensity_km_per_mol": 272, "total_intensity_km_per_mol": 280, "highest_polar_longitudinal_frequency_cm-1": 294, "lines": [{"frequency_cm-1": 118, "symmetry": "E″", "relative_intensity": null, "raman_active": true, "kinetic_energy": "Te 100%"}, {"frequency_cm-1": 176, "symmetry": "A1′", "relative_intensity": null, "raman_active": true, "kinetic_energy": "Te 100%"}, {"frequency_cm-1": 239, "symmetry": "E′ (⊥ c)", "relative_intensity": 100, "raman_active": true, "kinetic_energy": "Mo 73%, Te 27%", "motion": "stretches Mo–Te"}, {"frequency_cm-1": 292, "symmetry": "A2″ (∥ c)", "relative_intensity": 3, "raman_active": false, "kinetic_energy": "Mo 73%, Te 27%", "motion": "stretches Mo–Te"}]}, "structure": {"cell": {"a": 3.537, "c": 7.83}, "sites": [["Mo", "1a", 0, 0, 0], ["Te", "2h", "1/3", "2/3", 0.2294]], "relaxed_in": "r²SCAN+rVV10", "starting_structure": "a calculated one from the Alexandria database"}, "ground_state": {"method": "r²SCAN+rVV10", "program": "dft", "energy_above_hull_meV_per_atom": 34, "magnetic_order": "none"}, "notes_on_the_results": {"notes": ["By symmetry, the optical modes are A1′ + E″, seen in Raman spectra alone; A2″, seen in infrared spectra alone; and E′, seen in both Raman and infrared spectra.", "The Born charges, as means over directions and each element's atoms, are −2.34 for Mo and 1.17 for Te. A line's dipole needn't follow from the mean Born charges, since their principal values run from −3.12 to −0.79 for Mo and from 0.39 to 1.56 for Te.", "In this method a strain lowers the structure's energy, so it is mechanically unstable, and these values are for it undistorted.", "The remaining notes are on the crystal's structure and ground state.", "The crystal lies 34 meV per atom above another structure of this formula, a measured one (COD 9009147) in space group P6_3/mmc."]}, "run_times": {"this_property": ["r²SCAN+rVV10 finite-difference Γ-point phonons with their ground state (3 atoms, 324 k-points): 64 s on 4 vCPUs (AMD EPYC).", "r²SCAN DFPT permittivity and Born charges with their ground state (3 atoms, 324 k-points, further k-points of its own for the field's response): 28 s on 4 vCPUs (AMD EPYC).", "Together these used 6.1 vCPU-minutes."]}}